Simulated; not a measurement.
{"formula": "LaGa3(BO3)4", "space_group": "R32", "property": "spin–orbit splittings at the band edges", "method": {"name": "r²SCAN with spin–orbit coupling", "program": "dft", "known_error": "In our tests on 11 semiconductors with no atom heavier than tellurium, r²SCAN's split-off energies were typically 5% under the measured ones (in Carrier and Wei, arXiv:cond-mat/0403409), while its gaps are usually too narrow, and its spin splittings have had only one test against measurement (Sakano et al., arXiv:1205.3005)."}, "notes": ["The bands, and so the gap, were made self-consistent with spin–orbit coupling, with no atom moved.", "Coordinates of k are in the reciprocal axes of the conventional cell.", "The remaining notes are on the crystal's structure and ground state.", "The gap in r²SCAN is typically 20 to 30% too narrow, by our tests."], "values": {"r²SCAN_gap_without_the_coupling_eV": 5.2, "r²SCAN_gap_with_the_coupling_eV": 5.19, "valence_top_at": "zone-boundary point k = (0, 1, 0.5)", "conduction_bottom_at": "near k = (0, 0, 0.62)", "valence_spin_splitting_meV": 0, "valence_spin_splitting_coefficient_α_eV_Å": "under 0.05", "conduction_spin_splitting_meV": 20}, "structure": {"cell": {"a": 9.532, "c": 7.557}, "sites": [["La", "3a", 0, 0, 0], ["Ga", "9d", 0.553, 0, 0], ["B", "3b", 0, 0, 0.5], ["B", "9e", 0.4433, 0, 0.5], ["O", "9e", 0.5891, 0, 0.5], ["O", "9e", 0.8544, 0, 0.5], ["O", "18f", 0.0289, 0.2179, 0.1903]], "relaxed_in": "r²SCAN", "starting_structure": "a calculated one from the Alexandria database"}, "ground_state": {"method": "r²SCAN", "program": "dft", "energy_above_hull_meV_per_atom": 12, "magnetic_order": "none"}, "notes_on_the_results": {"notes": ["Without the coupling, neither edge is a threefold level that lies clear of the other bands, so no split-off energy is given.", "Spins at the valence edge: the band's two branches lie within 1 meV of each other. Near the zone-boundary point k = (0, 1, 0.5) they have no splitting that is linear in k, or one with a coefficient under 0.05 eV Å.", "Spins at the conduction edge: the band's two branches lie 20 meV apart, with their spins along [0 0 1]. The edge is a valley away from the k-points at which time reversal makes them meet, so it has no linear coefficient. Of such points the band comes nearest to the edge at Γ, 159 meV higher, near which its branches part by 2αk, with α of 0.48 eV Å along [0 0 1] and next to nothing across it."]}, "run_times": {"this_property": ["r²SCAN+SOC single point with band energies (20 atoms, 54 k-points, with a search for the band edges over many further k-points): 30 s on 16 vCPUs (AMD EPYC)."]}}